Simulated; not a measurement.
{"formula": "Ti5Sb3P", "space_group": "P6_3/mcm", "property": "optical response and colour of a metal", "method": {"name": "r²SCAN", "program": "dft", "known_error": "In our tests on 21 metals, its reflectance near 633 nm missed the measured one by 4 percentage points in the median, but by 19 to 28 in copper, TiN and AuAl₂, and in an earlier test by 38 in VN."}, "notes": ["The spectrum is that of independent particles, without local fields or spin–orbit coupling. The free electrons' damping isn't calculated, but taken as 0.1 eV. The transitions between bands are smeared by 0.1 eV, and their lifetimes, which would smooth peaks and dips, are left out.", "A reflectance is a flat surface's at normal incidence, and the colour is that of its mirror reflection in daylight. They and ε are means over polarisations. The film is free-standing and has that mean ε, and the sunlight is AM1.5G. The sphere is far smaller than the wavelength, and a value for a range is a mean over photon energy.", "The lowest plasmon is taken as the first energy at which ε₁ rises through zero with an ε₂ under 2, or under 5 if that zero is sharp. The strongest peak of energy loss can lie far higher. Over 8 eV ε₁ often grazes zero, so the plasmon can be many eV wide, and another zero could have counted. Its energy hasn't been tested against measurement."], "structure": {"cell": {"a": 8.108, "c": 5.571}, "sites": [["Ti", "4d", "1/3", "2/3", 0], ["Ti", "6g", 0.2521, 0, 0.25], ["Sb", "6g", 0.6008, 0, 0.25], ["P", "2b", 0, 0, 0]], "relaxed_in": "r²SCAN", "starting_structure": "a guess, made by putting other elements into another crystal's structure, and relaxing or resizing it with learned potentials"}, "values": {"unscreened_plasma_energy_of_free_electrons_eV": 2.69, "least_unscreened_plasma_energy_over_polarisations_eV": 2.54, "polarisation_of_plasmon_and_onset": "along c", "lowest_plasmon_eV": 18.25, "interband_onset_eV": null, "reflectance_percent": {"450 nm": 43, "550 nm": 47, "633 nm": 52, "650 nm": 53}, "permittivity_at_633_nm": {"ε1": -0.55, "ε2": 17}, "interband_ε2": {"0.5 eV": 73, "0.75 eV": 56, "1 eV": 41, "1.25 eV": 30, "1.5 eV": 24, "2 eV": 17, "3 eV": 13, "5 eV": 11}, "plasmonic_quality_−ε1/ε2_at_633_nm": 0.03, "colour_CIELAB": {"L*": 74, "a*": 3, "b*": 5, "C*": 5}, "sunlight_absorbed_by_an_opaque_piece_percent": 45, "daylight_through_a_10_nm_film_percent": 29, "width_of_hyperbolic_range_eV": 0.0, "absorption_of_a_small_sphere_in_water_um2_per_um3": {"400 to 700 nm": 15, "700 to 1350 nm": 5.4}, "mean_interband_ε2_from_800_to_2500_nm": 42}, "ground_state": {"method": "r²SCAN", "program": "dft", "energy_above_hull_meV_per_atom": 50, "magnetic_order": "none"}, "notes_on_the_results": {"notes": ["The free electrons' plasma energy is 2.69 eV (2.5 across c and 2.9 along c). The plasmon is given for light polarised along c, where the crystal conducts best. That polarisation's ε₁ first rises through zero at 1.60 eV, but with an ε₂ of 20 that is too damped to count as a plasmon. The lowest zero that is sharp, or has little loss, is the plasmon at 18.25 eV.", "For light polarised along c, the ε₂ of the transitions between bands is already over 1 at 0.3 eV, the lowest energy that is looked at, so no onset is given. A clear window, in which it stays under 1 just above the plasmon, is looked for only where the plasmon lies under 5 eV.", "At 633 nm, depending on the polarisation, it reflects 50% across c and 56% along c, a contrast of 6 points.", "The absorption of a small sphere of it in water has no strong, clear peak between 0.5 and 5 eV, but rises to 44 μm² per μm³ by 5 eV. The sphere's plasmon needs ε₁ near −3.5 and a small ε₂.", "From 4.75 eV to 5.44 eV, ε₁ is negative for one polarisation and positive for another, and that is the widest of several such stretches. But to count as hyperbolic it has to be larger in size than ε₂ in both, and no such range is 0.05 eV wide. Within that stretch it comes nearest at 5.30 eV, where ε is 1.1 + 11i across c and −1.4 + 13i along c."]}, "run_times": {"this_property": ["r²SCAN single point with independent-particle optics (18 atoms, 216 k-points, 255 bands, k·p interpolation between the k-points): 5.1 min on 4 vCPUs (Intel Xeon)."]}}